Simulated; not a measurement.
{"formula": "Pd14CuBi", "space_group": "Amm2", "property": "orbital make-up of the electronic states", "method": {"name": "r²SCAN, with Löwdin's projections of the states", "program": "our DFT code", "known_error": "In our tests on 61 crystals, our DFT code and VASP agreed within 0.05 eV on a centre and 1 point on a share nine times in ten, but another choice of orbitals often changes a share by 10 to 60% of itself, and typically moves a centre by 0.1 eV, or by 0.3 for an early metal's d and 0.7 for a metal's p."}, "notes": ["Our DFT code projects the states on free atoms' orbitals, made orthogonal by Löwdin's method, and our own script averages over energy, so counts and shares are approximate.", "A shell's centre is the mean energy of the middle 80% of its filled states, over all its element's atoms, and its marks are the means around their 10% and 90% points. Its count includes its share of the bonds, so a formally empty shell has one too.", "Energies are from the Fermi level, and states are counted down to −12 eV, or −17 for Bi 6s and Bi 6p. A shell may have gaps between its marks, so its centre is a mean and needn't be a level. Weight in a distant band can pull a mark far out, and the centre too.", "Densities of states are of both spins, and are converged to about 5%, except beside narrow peaks and in dips. Those at the Fermi level are averaged over about 0.1 eV, so beside a steep edge they take in its tail.", "The rest of the states lies in shells that aren't named, such as most elements' outer s, or in no orbital, as between the atoms. Most metals' empty p shells aren't projected on, so their neighbours' counts and shares take in part of that weight.", "These states are calculated without spin–orbit coupling, which would split Bi 6p."], "caution": "The crystal's structure or ground state is in some doubt; see the notes after the results.", "values": {"filled_shells": {"Pd 4d": {"electrons_per_atom": 9.3, "centre_eV": -2.47, "lower_mark_eV": -4.5, "upper_mark_eV": -0.5}, "Cu 3d": {"electrons_per_atom": 9.8, "centre_eV": -2.23, "lower_mark_eV": -3.7, "upper_mark_eV": -1.0}, "Bi 6s": {"electrons_per_atom": 1.7, "centre_eV": -11.65, "lower_mark_eV": -12.5, "upper_mark_eV": -3.0}, "Bi 6p": {"electrons_per_atom": 3.0, "centre_eV": -4.8, "lower_mark_eV": -6.3, "upper_mark_eV": -1.6}}, "states_at_the_fermi_level_per_eV_per_atom": 1.15, "mean_states_per_eV_per_atom_in_ranges_from_the_fermi_level": {"−1.5 to 0 eV": 1.74, "−0.3 to 0 eV": 1.65, "0 to 0.3 eV": 0.8, "0 to 1.5 eV": 0.4}, "shares_at_the_fermi_level_percent": {"Pd 4d": 91, "Bi 6p": 1, "Cu 3d": 1, "Bi 6s": 1, "the rest": 6}, "states_at_the_fermi_level_per_eV_per_atom_of_its_element": {"Pd 4d": 1.2, "Cu 3d": 0.13, "Bi 6s": 0.095, "Bi 6p": 0.24}}, "structure": {"cell": {"a": 9.119, "b": 5.621, "c": 9.552}, "sites": [["Pd", "2a", 0, 0, 0], ["Pd", "2a", 0, 0, 0.4988], ["Pd", "4c", 0.2445, 0, 0.6691], ["Pd", "4c", 0.2514, 0, 0.1714], ["Pd", "4d", 0, 0.2484, 0.2497], ["Pd", "4e", 0.5, 0.2486, 0.5945], ["Pd", "8f", 0.251, 0.2458, 0.4202], ["Cu", "2b", 0.5, 0, 0.342], ["Bi", "2b", 0.5, 0, 0.8436]], "relaxed_in": "r²SCAN", "starting_structure": "a calculated one from the Alexandria database"}, "ground_state": {"method": "r²SCAN", "program": "our DFT code", "energy_above_hull_meV_per_atom": 40, "magnetic_order": "ferromagnetic", "kind_of_order_is_decided_in_this_method": false}, "notes_on_the_results": {"notes": ["Within 1.5 eV of the Fermi level the density of states, per eV and atom and averaged over about 0.1 eV, is highest (1.98) at −0.35 eV. Within 1.5 eV of the Fermi level it is lowest (0.23) at the upper end of that range.", "The remaining notes are on the crystal's structure and ground state.", "The magnetic order is undecided, since the lowest states are too close to rank with confidence. DFT often gives a metal weak moments that the real one lacks, so this one's may not be real."]}, "run_times": {"this_property": ["Our DFT code, r²SCAN single point with density of states (16 atoms, 256 k-points, 1,568-point k-mesh for the density of states, spin-polarised): 3.9 min on 16 vCPUs (AMD EPYC)."]}}